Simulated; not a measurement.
{"formula": "C16H16CuN4O8", "space_group": "P-1", "property": "relaxed structure and formation energy", "method": {"name": "r²SCAN+rVV10", "program": "dft", "known_error": "On molecular and organic crystals with hydrogen in our tests, none with a Hubbard U, it put 14 formation energies 0.1 eV per atom below their measured enthalpies, and made volumes 5% too small, on average. Its competing phases and elements may have used any of our builds. Put on one zero, their energies agreed within 0.13 meV per atom in nine of ten, but about one magnetic run in fifty ended in another state."}, "notes": ["The hull is built from a list of measured and predicted phases of these elements, in the same method. Most of those were relaxed by a learned potential and then loosely by DFT, which in a few left the potential's cell as it was.", "In our tests the cohesive energies of 22 transition metals missed by 0.4 eV per atom on average, and a compound carries its elements' errors in proportion.", "The formation energy leaves out zero-point energy, which matters with so much hydrogen, and in our tests those of compounds rich in N–H bonds lay 0.06 to 0.19 eV per atom below their measured enthalpies.", "The cohesive energy is relative to free atoms, and not to free molecules.", "An organic compound can lie far above the hull and still keep, since its bonds change only over high barriers.", "The groups are judged by their atoms' distances, and leave out bonds to metals.", "A label such as N1 counts that element's sites, in the structure's order.", "The formation energy is relative to N₂ molecules, H₂ molecules, fcc Cu, graphite and O₂ molecules.", "Our list of phases has no other structure of this formula, so none was compared.", "r²SCAN binds monovalent Cu in oxides too weakly against divalent Cu and the metal, by about 0.1 eV for each Cu atom in our test against measurement. So it makes Cu₂O unstable against CuO and Cu, though the real one is stable.", "Without a U, the gap in r²SCAN+rVV10 of a compound with moments on an open d shell can be several times too narrow.", "r²SCAN+rVV10 can choose the wrong magnetic order, or give one to a crystal that really has none."], "caution": "Some of these results are doubtful; see the notes after them.", "structure": {"cell": {"a": 6.96, "b": 7.641, "c": 8.053, "alpha": 108.88, "beta": 90.78, "gamma": 93.39}, "sites": [["N", "2i", 0.0534, 0.1751, 0.8724], ["N", "2i", 0.3349, 0.46, 0.246], ["H", "2i", -0.0027, 0.2673, 0.4963], ["H", "2i", 0.0996, 0.9656, 0.3558], ["H", "2i", 0.2118, 0.5469, 0.6658], ["H", "2i", 0.3159, 0.5813, 0.9693], ["H", "2i", 0.3699, 0.8389, 0.8163], ["H", "2i", 0.3758, 0.4534, 0.3648], ["H", "2i", 0.385, 0.879, 0.023], ["H", "2i", 0.3776, 0.5793, 0.2187], ["Cu", "1a", 0, 0, 0], ["C", "2i", 0.0059, 0.8436, 0.2906], ["C", "2i", 0.0482, 0.287, 0.6293], ["C", "2i", 0.1672, 0.3243, 0.9639], ["C", "2i", 0.1663, 0.4412, 0.7228], ["C", "2i", 0.2186, 0.3249, 0.1439], ["C", "2i", 0.2265, 0.4605, 0.8934], ["C", "2i", 0.47, 0.8874, 0.544], ["C", "2i", 0.4786, 0.9131, 0.3707], ["O", "2i", 0.1477, 0.1949, 0.193], ["O", "2i", 0.3025, 0.8856, 0.9267], ["O", "2i", 0.433, 0.7515, 0.5952], ["O", "2i", 0.4496, 0.8069, 0.2162]], "relaxed_in": "r²SCAN+rVV10", "before_relaxation": {"source": "a measured one from the Crystallography Open Database", "space_group": "P-1", "cell": {"a": 7.124, "b": 7.763, "c": 8.119, "alpha": 108.15, "beta": 92.22, "gamma": 94.53}, "sites": [["N", "2i", 0.0559, 0.1756, 0.8734], ["N", "2i", 0.3271, 0.4597, 0.2519], ["H", "2i", 0.0144, 0.274, 0.5189], ["H", "2i", 0.0788, 0.9438, 0.3537], ["H", "2i", 0.2088, 0.5298, 0.6796], ["H", "2i", 0.3045, 0.5614, 0.966], ["H", "2i", 0.345, 0.868, 0.845], ["H", "2i", 0.356, 0.454, 0.353], ["H", "2i", 0.359, 0.882, 0.016], ["H", "2i", 0.366, 0.556, 0.228], ["Cu", "1a", 0, 0, 0], ["C", "2i", 0.0003, 0.8414, 0.2896], ["C", "2i", 0.0547, 0.2889, 0.6333], ["C", "2i", 0.1676, 0.3244, 0.967], ["C", "2i", 0.1698, 0.4407, 0.7288], ["C", "2i", 0.2148, 0.3246, 0.1479], ["C", "2i", 0.2272, 0.4595, 0.899], ["C", "2i", 0.4617, 0.8931, 0.5468], ["C", "2i", 0.4774, 0.9121, 0.3739], ["O", "2i", 0.1454, 0.1954, 0.1939], ["O", "2i", 0.2921, 0.8885, 0.934], ["O", "2i", 0.4147, 0.7637, 0.6021], ["O", "2i", 0.4475, 0.8047, 0.2222]]}}, "values": {"formation_energy_eV_per_atom": -0.388, "energy_above_hull_meV_per_atom": 219, "cohesive_energy_eV_per_atom": 4.98, "band_gap_eV": 0.91, "gap_is_direct": true, "least_direct_gap_eV": 0.91, "density_g_per_cm3": 1.87, "volume_Å3_per_atom": 8.98, "magnetic_order": "ferromagnetic", "kind_of_order_is_decided_in_this_method": false, "net_moment_μB_per_formula_unit": 1.0, "covalent_groups_of_non_metals_per_formula_unit": {"C6H6N2O": 2, "H2O": 2, "C4O4": 1}, "dimensions_of_bonding": 0, "is_polar": false, "nearest_neighbours_Å": {"H–O": 0.97, "N–H": 1.01, "H–C": 1.08, "C–O": 1.25, "N–C": 1.32, "N–Cu": 1.96}, "neighbours": {"N1": "2 C at 1.33 and 1.34 Å (120° apart) and 1 Cu at 1.96 Å", "N2": "2 H at 1.01 and 1.03 Å (117° apart) and 1 C at 1.32 Å", "H1, H2, H3 and H4": "1 C at 1.08 Å", "H5 and H7": "1 O at 0.97 to 0.98 Å, facing 1 O at 1.76 to 1.87 Å (O–H···O 156 to 166°)", "H6": "1 N at 1.01 Å, facing 1 O at 2.21 Å (N–H···O 124°)", "H8": "1 N at 1.03 Å, facing 1 O at 1.79 Å (N–H···O 169°)", "Cu": "2 N at 1.96 Å and 4 O (2 at 1.99 and 2 at 2.34 Å) [CuN₂O₄ octahedron, uneven bonds, angles 83 to 97°]", "C1": "1 H at 1.08 Å, 1 N at 1.33 Å and 1 C at 1.39 Å (N–C–C 122°)", "C2, C4 and C6": "1 H at 1.08 Å and 2 C at 1.38 to 1.39 Å (C–C–C 119°)", "C3": "1 N at 1.34 Å and 2 C at 1.38 and 1.49 Å", "C5": "1 O at 1.26 Å, 1 N at 1.32 Å (O–C–N 122°) and 1 C at 1.49 Å", "C7 and C8": "1 O at 1.25 Å and 2 C at 1.47 Å", "O1": "1 C at 1.26 Å and 1 Cu at 1.99 Å (C–O–Cu 112°)", "O2": "2 H at 0.97 and 0.98 Å (109° apart) and 1 Cu at 2.34 Å", "O3 and O4": "1 C at 1.25 Å"}, "lowest_mixture_of_other_formulas": [{"formula": "NH4HCO3", "space_group": "Pccn", "share_of_atoms": 0.444, "formation_energy_eV_per_atom": -0.965, "structure_is_from": "the Materials Project"}, {"formula": "C", "share_of_atoms": 0.289}, {"formula": "NH4CH2O2N", "space_group": "Ibam", "share_of_atoms": 0.244, "formation_energy_eV_per_atom": -0.731, "structure_is_from": "the Materials Project"}, {"formula": "Cu", "share_of_atoms": 0.022}], "energy_above_that_mixture_meV_per_atom": 219}, "measured": ["Measured at an unlisted temperature: a = 7.124 Å, b = 7.763 Å, c = 8.119 Å, α = 108.15°, β = 92.22° and γ = 94.53° (Acta Crystallographica E, 2004; COD 2204645). The relaxed volume is 4.7% smaller. In the measured cell, the relaxed fractional coordinates put every atom but H within 0.17 Å of its measured place, and every H within 0.34 Å. A measured place of H is often rough, above all where it was found with X-rays, which hardly see H and put it too near the atom that it is bonded to.", "Measured: volume 9.43 Å³/atom (293 K, diffraction)."], "notes_on_the_results": {"notes": ["DFT reaches this structure both by itself and after a learned potential has taken the relaxation's first steps. No distortion of lower symmetry was looked for, except any that an order of spins or orbitals brings, so the crystal may be unstable against one.", "Another state ties with parallel spins, which are shown by convention.", "The lowest orders that were compared lie within 1 meV per magnetic atom of each other, so in this method the crystal would order only below about 10 K, if at all, unless other pairs of spins couple more strongly.", "The strongest bonds, judged by their lengths, form separate CuC₁₂O₄N₄H₁₆ and C₄O₄ groups, and the shortest contact between those is H–O at 1.76 Å. Between atoms other than H it is O–O at 2.72 Å.", "The magnetic order is undecided, since the lowest states are too close to rank with confidence.", "The band gap is direct, at the zone-boundary point k = (0.5, −0.5, 0.5). Both edges of the gap belong to the minority spin. The conduction bands are as low at the zone-boundary point k = (0, 0.5, −0.5), to within 0.01 eV. Here k is in the reciprocal axes of the conventional cell."]}, "run_times": {"relaxation_and_ground_state": ["The learned potential PET-MAD, first guess at the structure, which DFT may not use (45 atoms): 32 s on 4 vCPUs (AMD EPYC).", "r²SCAN+rVV10 single point, 17 runs: from 10 s (45 atoms, 48 k-points, light settings) to 49 s (45 atoms, 128 k-points, spin-polarised) on 16 vCPUs (AMD EPYC), summing to 6.2 min.", "r²SCAN+rVV10 relaxation, 6 runs (spin-polarised): from 34 s (45 atoms, 48 k-points, 2 steps) to 82 s (45 atoms, 48 k-points, 14 steps) on 16 vCPUs (AMD EPYC), summing to 5.1 min.", "r²SCAN+rVV10 single point with band energies, 2 runs (45 atoms, 120 k-points, spin-polarised): 48 s (bands at 48 k-points) and 53 s (bands at 193 k-points) on 16 vCPUs (AMD EPYC).", "Together these used 3.5 vCPU-hours."]}}